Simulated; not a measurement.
{"material": "amorphous Al₀.₈Sm₀.₂O₁.₅ on GaN", "family": "amorphous insulators on GaN and silicon carbide", "design": {"channel": "GaN", "host": "Al", "guest": "Sm", "share": 0.2, "nitrogen": 0}, "what": "one periodic stack of amorphous Al₀.₈Sm₀.₂O₁.₅ and GaN(0001), with two interfaces", "formula": "Al40Ga120Sm10H18N120O84", "method": "Quenched from the melt with the learned potential PET-MAD, and partly relaxed in r²SCAN (our DFT code) with the channel's inner planes held. The barriers use this stack's line-up, HSE06 edges for the channel, and dielectric-dependent PBE0 edges for the vibrating glass. The channel is two mirrored halves, whose backs are capped with hydrogen and face each other across a gap.", "check_against_measurements": {"summary": "Barriers for holes were compared with 18 photoemission values from three groups, mostly of simple oxides on GaN. A change of insulator within one group's values was 0.63 eV off, against 1.03 eV for predicting no change, but among the metal oxides alone it was hardly better than predicting no change. Barriers for electrons failed the same check (1.6 eV off, no better than no change), and oxynitrides, the interface's own dipole and the other properties are unchecked.", "properties": {"barrier for holes": {"bar": "missed, with an error in a change of 0.63 eV, where 0.5 was allowed and predicting no change gives 1.03", "least_change_taken_as_resolved": "0.65 eV"}}, "failed": {"barrier for electrons": "an error in a change of 1.63 eV, against a bar of 0.50 and 1.60 for predicting no change"}}, "known_limit": "Against 12 measured cases on GaN and SiC, ten of this method's conduction edges were within about 0.8 eV, as often high as low. MgO's was about 3 eV too low, and that of an oxide of Al and Ti 1.5 eV too high. So a change in the barrier for electrons between insulators was no better than predicting none. Where our DFT code holds a lanthanide's 4f shell in the core, it uses pslibrary's PAW files with an added f projector. That projector was set by agreement with VASP, so a repeat in VASP isn't wholly independent.", "caveats": ["The learned potential treated Sm as Y. DFT has Sm with its 4f shell in the core, so the edges leave out any 4f levels.", "By our own rule, a cell is partly crystallised if its cations' strongest Bragg peak is over half a perfect crystal's. Glassy ones have 0.15 to 0.4 of it, and some lie between.", "The hybrid's gaps of these glasses can miss those of real films by about 2 eV either way. Silica's is 9.9 eV against a measured 8.9 (Afanas'ev and Stesmans, 2000), and MgO's barriers on GaN are 2.3 eV for holes and 0.1 for electrons, against a measured 1.2 and 2.8 (Supardan and colleagues, 2019)."], "against_photoemission": "This very pair wasn't compared. In the check's Al₂O₃ on GaN, the insulator's conduction edge over the channel's valence edge is 0.13 eV above the median of 3 series of measurements (whose values span 0.8 eV), and the barrier for holes is within 0.1 eV of the median of 2 series of measurements (whose values span 0.8 eV). This design may miss by another amount.", "quench_ps": 13.8, "partly_crystallised": false, "strongest_bragg_peak_of_the_cations": 0.141, "barriers_ev": {"electrons": 1.886, "holes": 1.725}, "r2scan_gap_at_one_k_point_ev": 2.397, "largest_force_left_ev_angstrom": 0.054, "structure_from_learned_potential": {"lattice_angstrom": [[9.567, 5.524, 0.0], [-9.567, 5.524, 0.0], [0.0, 0.0, 45.857]], "sites_fractional": [["Ga", 0.0033, 0.5049, 0.6132], ["Ga", 0.1676, 0.8383, 0.6099], ["Ga", 0.997, 0.9977, 0.6094], ["Ga", 0.1555, 0.3232, 0.6111], ["Ga", 0.3343, 0.6642, 0.6098], ["Ga", 0.336, 0.1702, 0.6136], ["Ga", 0.4959, 0.4979, 0.6123], ["Ga", 0.6628, 0.8276, 0.6143], ["Ga", 0.5006, 0.0036, 0.6132], ["Ga", 0.6647, 0.3358, 0.6098], ["Ga", 0.8296, 0.6649, 0.6124], ["Ga", 0.8275, 0.1663, 0.6094], ["N", 0.1664, 0.6682, 0.5976], ["N", 0.3351, 0.0044, 0.5979], ["N", 0.1672, 0.1643, 0.5976], ["N", 0.3267, 0.4923, 0.5979], ["N", 0.5, 0.8354, 0.5987], ["N", 0.498, 0.3347, 0.5974], ["N", 0.6632, 0.6625, 0.5978], ["N", 0.8273, 0.9973, 0.5976], ["N", 0.6635, 0.1682, 0.5968], ["N", 0.8369, 0.5018, 0.5984], ["N", 0.9966, 0.8302, 0.5976], ["N", 0.9965, 0.3364, 0.598], ["Ga", 0.1662, 0.6664, 0.5551], ["Ga", 0.3345, 0.0015, 0.5555], ["Ga", 0.1678, 0.1666, 0.5551], ["Ga", 0.3329, 0.4986, 0.5552], ["Ga", 0.5011, 0.8346, 0.5558], ["Ga", 0.4992, 0.3335, 0.5552], ["Ga", 0.6662, 0.6662, 0.5556], ["Ga", 0.8316, 0.9988, 0.5552], ["Ga", 0.6657, 0.1665, 0.5547], ["Ga", 0.8345, 0.5007, 0.5555], ["Ga", 0.9992, 0.8323, 0.555], ["Ga", 0.9998, 0.3345, 0.5551], ["N", 0.0, 0.5, 0.5413], ["N", 0.1667, 0.8333, 0.5413], ["N", 0.0, 0.0, 0.5413], ["N", 0.1667, 0.3333, 0.5413], ["N", 0.3333, 0.6667, 0.5413], ["N", 0.3333, 0.1667, 0.5413], ["N", 0.5, 0.5, 0.5413], ["N", 0.6667, 0.8333, 0.5413], ["N", 0.5, 0.0, 0.5413], ["N", 0.6667, 0.3333, 0.5413], ["N", 0.8333, 0.6667, 0.5413], ["N", 0.8333, 0.1667, 0.5413], ["Ga", 0.0, 0.5, 0.4986], ["Ga", 0.1667, 0.8333, 0.4986], ["Ga", 0.0, 0.0, 0.4986], ["Ga", 0.1667, 0.3333, 0.4986], ["Ga", 0.3333, 0.6667, 0.4986], ["Ga", 0.3333, 0.1667, 0.4986], ["Ga", 0.5, 0.5, 0.4986], ["Ga", 0.6667, 0.8333, 0.4986], ["Ga", 0.5, 0.0, 0.4986], ["Ga", 0.6667, 0.3333, 0.4986], ["Ga", 0.8333, 0.6667, 0.4986], ["Ga", 0.8333, 0.1667, 0.4986], ["N", 0.1667, 0.6667, 0.4846], ["N", 0.3333, 1.0, 0.4846], ["N", 0.1667, 0.1667, 0.4846], ["N", 0.3333, 0.5, 0.4846], ["N", 0.5, 0.8333, 0.4846], ["N", 0.5, 0.3333, 0.4846], ["N", 0.6667, 0.6667, 0.4846], ["N", 0.8333, 1.0, 0.4846], ["N", 0.6667, 0.1667, 0.4846], ["N", 0.8333, 0.5, 0.4846], ["N", 0.0, 0.8333, 0.4846], ["N", 1.0, 0.3333, 0.4846], ["Ga", 0.1667, 0.6667, 0.4419], ["Ga", 0.3333, 1.0, 0.4419], ["Ga", 0.1667, 0.1667, 0.4419], ["Ga", 0.3333, 0.5, 0.4419], ["Ga", 0.5, 0.8333, 0.4419], ["Ga", 0.5, 0.3333, 0.4419], ["Ga", 0.6667, 0.6667, 0.4419], ["Ga", 0.8333, 1.0, 0.4419], ["Ga", 0.6667, 0.1667, 0.4419], ["Ga", 0.8333, 0.5, 0.4419], ["Ga", 0.0, 0.8333, 0.4419], ["Ga", 1.0, 0.3333, 0.4419], ["N", 0.0, 0.5, 0.428], ["N", 0.1667, 0.8333, 0.428], ["N", 0.0, 0.0, 0.428], ["N", 0.1667, 0.3333, 0.428], ["N", 0.3333, 0.6667, 0.428], ["N", 0.3333, 0.1667, 0.428], ["N", 0.5, 0.5, 0.428], ["N", 0.6667, 0.8333, 0.428], ["N", 0.5, 0.0, 0.428], ["N", 0.6667, 0.3333, 0.428], ["N", 0.8333, 0.6667, 0.428], ["N", 0.8333, 0.1667, 0.428], ["Ga", 0.0, 0.5, 0.3853], ["Ga", 0.1667, 0.8333, 0.3853], ["Ga", 0.0, 0.0, 0.3853], ["Ga", 0.1667, 0.3333, 0.3853], ["Ga", 0.3333, 0.6667, 0.3853], ["Ga", 0.3333, 0.1667, 0.3853], ["Ga", 0.5, 0.5, 0.3853], ["Ga", 0.6667, 0.8333, 0.3853], ["Ga", 0.5, 0.0, 0.3853], ["Ga", 0.6667, 0.3333, 0.3853], ["Ga", 0.8333, 0.6667, 0.3853], ["Ga", 0.8333, 0.1667, 0.3853], ["N", 0.1667, 0.6667, 0.3713], ["N", 0.3333, 1.0, 0.3713], ["N", 0.1667, 0.1667, 0.3713], ["N", 0.3333, 0.5, 0.3713], ["N", 0.5, 0.8333, 0.3713], ["N", 0.5, 0.3333, 0.3713], ["N", 0.6667, 0.6667, 0.3713], ["N", 0.8333, 1.0, 0.3713], ["N", 0.6667, 0.1667, 0.3713], ["N", 0.8333, 0.5, 0.3713], ["N", 0.0, 0.8333, 0.3713], ["N", 1.0, 0.3333, 0.3713], ["H", 0.3333, 1.0, 0.3491], ["H", 0.1667, 0.1667, 0.3491], ["H", 0.3333, 0.5, 0.3491], ["H", 0.5, 0.8333, 0.3491], ["H", 0.6667, 0.6667, 0.3491], ["H", 0.6667, 0.1667, 0.3491], ["H", 0.8333, 0.5, 0.3491], ["H", 0.0, 0.8333, 0.3491], ["H", 1.0, 0.3333, 0.3491], ["Ga", 0.0072, 0.4981, 0.001], ["Ga", 0.1704, 0.8286, 0.0008], ["Ga", 0.0071, 0.9969, 0.0019], ["Ga", 0.1667, 0.3239, 0.9981], ["Ga", 0.3364, 0.6636, 0.0008], ["Ga", 0.3361, 0.1676, 0.0022], ["Ga", 0.5013, 0.4999, 0.001], ["Ga", 0.6693, 0.8338, 0.9993], ["Ga", 0.5029, 0.9993, 0.9985], ["Ga", 0.6703, 0.3378, 0.9996], ["Ga", 0.835, 0.6645, 0.0051], ["Ga", 0.8405, 0.1678, 0.9957], ["N", 0.1723, 0.6647, 0.015], ["N", 0.3362, 0.9983, 0.0136], ["N", 0.1689, 0.1644, 0.0156], ["N", 0.3314, 0.4928, 0.0132], ["N", 0.5026, 0.8338, 0.0139], ["N", 0.5049, 0.3356, 0.0145], ["N", 0.6667, 0.6674, 0.0151], ["N", 0.8376, 0.0005, 0.012], ["N", 0.673, 0.1691, 0.0115], ["N", 0.8379, 0.497, 0.0148], ["N", 0.0043, 0.8299, 0.0159], ["N", 0.0026, 0.327, 0.0134], ["Ga", 0.1674, 0.6664, 0.0571], ["Ga", 0.3339, 0.9994, 0.0564], ["Ga", 0.167, 0.1672, 0.0573], ["Ga", 0.3322, 0.4983, 0.0563], ["Ga", 0.5003, 0.8337, 0.0564], ["Ga", 0.5011, 0.334, 0.057], ["Ga", 0.6659, 0.6673, 0.0573], ["Ga", 0.8337, 0.0007, 0.0557], ["Ga", 0.6683, 0.1671, 0.0553], ["Ga", 0.8339, 0.4985, 0.0572], ["Ga", 0.0014, 0.8336, 0.0577], ["Ga", 0.0001, 0.3313, 0.056], ["N", 0.0, 0.5, 0.0706], ["N", 0.1667, 0.8333, 0.0706], ["N", 0.0, 0.0, 0.0706], ["N", 0.1667, 0.3333, 0.0706], ["N", 0.3333, 0.6667, 0.0706], ["N", 0.3333, 0.1667, 0.0706], ["N", 0.5, 0.5, 0.0706], ["N", 0.6667, 0.8333, 0.0706], ["N", 0.5, 0.0, 0.0706], ["N", 0.6667, 0.3333, 0.0706], ["N", 0.8333, 0.6667, 0.0706], ["N", 0.8333, 0.1667, 0.0706], ["Ga", 0.0, 0.5, 0.1133], ["Ga", 0.1667, 0.8333, 0.1133], ["Ga", 0.0, 0.0, 0.1133], ["Ga", 0.1667, 0.3333, 0.1133], ["Ga", 0.3333, 0.6667, 0.1133], ["Ga", 0.3333, 0.1667, 0.1133], ["Ga", 0.5, 0.5, 0.1133], ["Ga", 0.6667, 0.8333, 0.1133], ["Ga", 0.5, 0.0, 0.1133], ["Ga", 0.6667, 0.3333, 0.1133], ["Ga", 0.8333, 0.6667, 0.1133], ["Ga", 0.8333, 0.1667, 0.1133], ["N", 0.1667, 0.6667, 0.1272], ["N", 0.3333, 1.0, 0.1272], ["N", 0.1667, 0.1667, 0.1272], ["N", 0.3333, 0.5, 0.1272], ["N", 0.5, 0.8333, 0.1272], ["N", 0.5, 0.3333, 0.1272], ["N", 0.6667, 0.6667, 0.1272], ["N", 0.8333, 1.0, 0.1272], ["N", 0.6667, 0.1667, 0.1272], ["N", 0.8333, 0.5, 0.1272], ["N", 0.0, 0.8333, 0.1272], ["N", 1.0, 0.3333, 0.1272], ["Ga", 0.1667, 0.6667, 0.1699], ["Ga", 0.3333, 1.0, 0.1699], ["Ga", 0.1667, 0.1667, 0.1699], ["Ga", 0.3333, 0.5, 0.1699], ["Ga", 0.5, 0.8333, 0.1699], ["Ga", 0.5, 0.3333, 0.1699], ["Ga", 0.6667, 0.6667, 0.1699], ["Ga", 0.8333, 1.0, 0.1699], ["Ga", 0.6667, 0.1667, 0.1699], ["Ga", 0.8333, 0.5, 0.1699], ["Ga", 0.0, 0.8333, 0.1699], ["Ga", 1.0, 0.3333, 0.1699], ["N", 0.0, 0.5, 0.1839], ["N", 0.1667, 0.8333, 0.1839], ["N", 0.0, 0.0, 0.1839], ["N", 0.1667, 0.3333, 0.1839], ["N", 0.3333, 0.6667, 0.1839], ["N", 0.3333, 0.1667, 0.1839], ["N", 0.5, 0.5, 0.1839], ["N", 0.6667, 0.8333, 0.1839], ["N", 0.5, 0.0, 0.1839], ["N", 0.6667, 0.3333, 0.1839], ["N", 0.8333, 0.6667, 0.1839], ["N", 0.8333, 0.1667, 0.1839], ["Ga", 0.0, 0.5, 0.2265], ["Ga", 0.1667, 0.8333, 0.2265], ["Ga", 0.0, 0.0, 0.2265], ["Ga", 0.1667, 0.3333, 0.2265], ["Ga", 0.3333, 0.6667, 0.2265], ["Ga", 0.3333, 0.1667, 0.2265], ["Ga", 0.5, 0.5, 0.2265], ["Ga", 0.6667, 0.8333, 0.2265], ["Ga", 0.5, 0.0, 0.2265], ["Ga", 0.6667, 0.3333, 0.2265], ["Ga", 0.8333, 0.6667, 0.2265], ["Ga", 0.8333, 0.1667, 0.2265], ["N", 0.1667, 0.6667, 0.2405], ["N", 0.3333, 1.0, 0.2405], ["N", 0.1667, 0.1667, 0.2405], ["N", 0.3333, 0.5, 0.2405], ["N", 0.5, 0.8333, 0.2405], ["N", 0.5, 0.3333, 0.2405], ["N", 0.6667, 0.6667, 0.2405], ["N", 0.8333, 1.0, 0.2405], ["N", 0.6667, 0.1667, 0.2405], ["N", 0.8333, 0.5, 0.2405], ["N", 0.0, 0.8333, 0.2405], ["N", 1.0, 0.3333, 0.2405], ["H", 0.3333, 1.0, 0.2627], ["H", 0.1667, 0.1667, 0.2627], ["H", 0.3333, 0.5, 0.2627], ["H", 0.5, 0.8333, 0.2627], ["H", 0.6667, 0.6667, 0.2627], ["H", 0.6667, 0.1667, 0.2627], ["H", 0.8333, 0.5, 0.2627], ["H", 0.0, 0.8333, 0.2627], ["H", 1.0, 0.3333, 0.2627], ["O", 0.2284, 0.4242, 0.8089], ["Al", 0.0252, 0.3751, 0.8718], ["Sm", 0.339, 0.0138, 0.6827], ["O", 0.648, 0.8288, 0.959], ["O", 0.8962, 0.0418, 0.6976], ["O", 0.0468, 0.9743, 0.9634], ["O", 0.8843, 0.648, 0.8624], ["O", 0.9768, 0.5946, 0.9138], ["O", 0.2917, 0.9067, 0.7628], ["O", 0.1316, 0.2696, 0.7486], ["O", 0.0243, 0.4838, 0.9623], ["O", 0.6691, 0.3426, 0.6502], ["Al", 0.9787, 0.4814, 0.6924], ["O", 0.6858, 0.1126, 0.7036], ["Sm", 0.9352, 0.851, 0.6846], ["O", 0.5293, 0.5373, 0.9599], ["O", 0.7704, 0.2597, 0.797], ["Al", 0.4185, 0.085, 0.7689], ["O", 0.4659, 0.9807, 0.8945], ["Al", 0.8784, 0.4997, 0.8446], ["Al", 0.3446, 0.1398, 0.8345], ["O", 0.5754, 0.8552, 0.7315], ["O", 0.8535, 0.3602, 0.8737], ["Al", 0.6323, 0.2393, 0.8205], ["O", 0.0461, 0.7246, 0.7577], ["Sm", 0.1822, 0.6466, 0.9315], ["O", 0.3495, 0.6537, 0.9605], ["Al", 0.3989, 0.4774, 0.7939], ["Al", 0.2099, 0.7075, 0.6634], ["Al", 0.9952, 0.8028, 0.9501], ["O", 0.5878, 0.1351, 0.7545], ["Al", 0.8811, 0.4271, 0.7814], ["Al", 0.2705, 0.9557, 0.8848], ["O", 0.6954, 0.5658, 0.9102], ["O", 0.6716, 0.2107, 0.9147], ["Al", 0.7548, 0.6817, 0.8805], ["Sm", 0.9057, 0.7651, 0.7963], ["O", 0.0466, 0.4726, 0.7699], ["O", 0.734, 0.756, 0.7054], ["O", 0.0504, 0.5052, 0.8451], ["O", 0.3295, 0.3148, 0.7014], ["Al", 0.9514, 0.1295, 0.6642], ["O", 0.524, 0.2203, 0.7003], ["O", 0.3089, 0.6383, 0.6494], ["O", 0.2016, 0.1434, 0.8216], ["O", 0.983, 0.9999, 0.6489], ["O", 0.827, 0.8688, 0.875], ["O", 0.7781, 0.6559, 0.7593], ["Al", 0.5949, 0.8032, 0.8109], ["O", 0.2019, 0.7772, 0.8931], ["O", 0.3068, 0.793, 0.6952], ["O", 0.5037, 0.6603, 0.7891], ["Al", 0.124, 0.2448, 0.8217], ["O", 0.4752, 0.4086, 0.8144], ["O", 0.7937, 0.4151, 0.747], ["Al", 0.7067, 0.0993, 0.7753], ["Al", 0.1486, 0.4474, 0.7452], ["O", 0.261, 0.0544, 0.9154], ["O", 0.2531, 0.7035, 0.8055], ["Al", 0.6816, 0.5398, 0.9465], ["O", 0.8259, 0.6525, 0.6528], ["O", 0.7659, 0.8283, 0.8154], ["O", 0.8206, 0.1671, 0.6504], ["Al", 0.7383, 0.9954, 0.7168], ["O", 0.3032, 0.5676, 0.8607], ["Al", 0.5415, 0.4209, 0.8484], ["O", 0.9685, 0.1411, 0.8014], ["Al", 0.6022, 0.6496, 0.6774], ["O", 0.5096, 0.0133, 0.9586], ["O", 0.6223, 0.4944, 0.6931], ["O", 0.3396, 0.1894, 0.9628], ["O", 0.282, 0.6389, 0.7455], ["O", 0.1479, 0.2648, 0.9588], ["O", 0.6692, 0.3783, 0.9588], ["Al", 0.2975, 0.2797, 0.7386], ["O", 0.6503, 0.7874, 0.6526], ["O", 0.0499, 0.3753, 0.9103], ["Sm", 0.6415, 0.9794, 0.9257], ["Al", 0.7156, 0.1921, 0.8798], ["Al", 0.1516, 0.9356, 0.7468], ["Al", 0.672, 0.252, 0.7229], ["Al", 0.8803, 0.6031, 0.7398], ["O", 0.6886, 0.3956, 0.8398], ["O", 0.4721, 0.4823, 0.6531], ["O", 0.5857, 0.5944, 0.8621], ["O", 0.4042, 0.4382, 0.7565], ["O", 0.8346, 0.6706, 0.9645], ["O", 0.1049, 0.2839, 0.6512], ["Sm", 0.8571, 0.3957, 0.9303], ["Al", 0.6812, 0.1865, 0.6681], ["O", 0.0392, 0.5467, 0.6566], ["O", 0.9561, 0.8133, 0.9143], ["O", 0.8007, 0.3576, 0.6915], ["O", 0.137, 0.9365, 0.7088], ["O", 0.8222, 0.0784, 0.7516], ["Sm", 0.8232, 0.0258, 0.8418], ["Al", 0.0251, 0.7342, 0.8885], ["O", 0.1021, 0.447, 0.7077], ["O", 0.7729, 0.0737, 0.8866], ["O", 0.5226, 0.0439, 0.6527], ["O", 0.4653, 0.154, 0.8045], ["Al", 0.1796, 0.1193, 0.9422], ["Al", 0.4741, 0.667, 0.8717], ["Al", 0.989, 0.1066, 0.7651], ["O", 0.6387, 0.9724, 0.8014], ["O", 0.1407, 0.7885, 0.961], ["Al", 0.4803, 0.9535, 0.8564], ["O", 0.0479, 0.1089, 0.9145], ["O", 0.3408, 0.9826, 0.848], ["O", 0.0295, 0.2369, 0.8539], ["Al", 0.5039, 0.6729, 0.9451], ["O", 0.3059, 0.1326, 0.7508], ["O", 0.4366, 0.2548, 0.8636], ["Al", 0.7654, 0.4986, 0.6747], ["Al", 0.4729, 0.3314, 0.6785], ["Sm", 0.2711, 0.4496, 0.6762], ["O", 0.3582, 0.1868, 0.6537], ["Sm", 0.5904, 0.6512, 0.7428], ["Al", 0.2156, 0.5659, 0.8282], ["O", 0.02, 0.9615, 0.7645], ["O", 0.5342, 0.8237, 0.8483], ["O", 0.1885, 0.8442, 0.6502], ["O", 0.8956, 0.5556, 0.8062], ["O", 0.9245, 0.6101, 0.7024], ["Al", 0.0159, 0.2323, 0.9332], ["Al", 0.2049, 0.7149, 0.7704], ["Al", 0.9934, 0.9594, 0.8922], ["Sm", 0.4722, 0.1549, 0.9323], ["O", 0.0997, 0.919, 0.8705], ["Al", 0.4054, 0.7448, 0.7172], ["O", 0.4513, 0.6235, 0.7013], ["O", 0.631, 0.1194, 0.8466], ["O", 0.8539, 0.1713, 0.9534], ["O", 0.5041, 0.7216, 0.9087]]}, "structure_after_r2scan": {"lattice_angstrom": [[9.567, 5.524, 0.0], [-9.567, 5.524, 0.0], [0.0, 0.0, 45.857]], "sites_fractional": [["Ga", 0.0041, 0.506, 0.6132], ["Ga", 0.1684, 0.8405, 0.6102], ["Ga", 0.998, 0.9994, 0.6091], ["Ga", 0.1558, 0.324, 0.6105], ["Ga", 0.3352, 0.6671, 0.6098], ["Ga", 0.3371, 0.1726, 0.6141], ["Ga", 0.4965, 0.4998, 0.6128], ["Ga", 0.6644, 0.829, 0.614], ["Ga", 0.5014, 0.0057, 0.6132], ["Ga", 0.6652, 0.3379, 0.6103], ["Ga", 0.8309, 0.6659, 0.6125], ["Ga", 0.8279, 0.1681, 0.609], ["N", 0.1666, 0.6698, 0.5977], ["N", 0.3359, 0.0066, 0.5981], ["N", 0.1686, 0.1657, 0.5974], ["N", 0.3273, 0.4944, 0.5981], ["N", 0.5017, 0.8376, 0.5987], ["N", 0.4988, 0.337, 0.5976], ["N", 0.664, 0.6633, 0.5979], ["N", 0.8281, 0.9991, 0.5974], ["N", 0.664, 0.1707, 0.5968], ["N", 0.8378, 0.5027, 0.5984], ["N", 0.9974, 0.8316, 0.5976], ["N", 0.997, 0.338, 0.5975], ["Ga", 0.1661, 0.6667, 0.5552], ["Ga", 0.3346, 0.0019, 0.5557], ["Ga", 0.1682, 0.1667, 0.5551], ["Ga", 0.3331, 0.4989, 0.5554], ["Ga", 0.5014, 0.8351, 0.5559], ["Ga", 0.4992, 0.3338, 0.5554], ["Ga", 0.6662, 0.6661, 0.5557], ["Ga", 0.8316, 0.9989, 0.5551], ["Ga", 0.6655, 0.1668, 0.5548], ["Ga", 0.8346, 0.5007, 0.5556], ["Ga", 0.9992, 0.8324, 0.5551], ["Ga", 0.9998, 0.3348, 0.555], ["N", 0.0, 0.5, 0.5413], ["N", 0.1667, 0.8333, 0.5413], ["N", 0.0, 0.0, 0.5413], ["N", 0.1667, 0.3333, 0.5413], ["N", 0.3333, 0.6667, 0.5413], ["N", 0.3333, 0.1667, 0.5413], ["N", 0.5, 0.5, 0.5413], ["N", 0.6667, 0.8333, 0.5413], ["N", 0.5, 0.0, 0.5413], ["N", 0.6667, 0.3333, 0.5413], ["N", 0.8333, 0.6667, 0.5413], ["N", 0.8333, 0.1667, 0.5413], ["Ga", 0.0, 0.5, 0.4986], ["Ga", 0.1667, 0.8333, 0.4986], ["Ga", 0.0, 0.0, 0.4986], ["Ga", 0.1667, 0.3333, 0.4986], ["Ga", 0.3333, 0.6667, 0.4986], ["Ga", 0.3333, 0.1667, 0.4986], ["Ga", 0.5, 0.5, 0.4986], ["Ga", 0.6667, 0.8333, 0.4986], ["Ga", 0.5, 0.0, 0.4986], ["Ga", 0.6667, 0.3333, 0.4986], ["Ga", 0.8333, 0.6667, 0.4986], ["Ga", 0.8333, 0.1667, 0.4986], ["N", 0.1667, 0.6667, 0.4846], ["N", 0.3333, 1.0, 0.4846], ["N", 0.1667, 0.1667, 0.4846], ["N", 0.3333, 0.5, 0.4846], ["N", 0.5, 0.8333, 0.4846], ["N", 0.5, 0.3333, 0.4846], ["N", 0.6667, 0.6667, 0.4846], ["N", 0.8333, 1.0, 0.4846], ["N", 0.6667, 0.1667, 0.4846], ["N", 0.8333, 0.5, 0.4846], ["N", 0.0, 0.8333, 0.4846], ["N", 1.0, 0.3333, 0.4846], ["Ga", 0.1667, 0.6667, 0.4419], ["Ga", 0.3333, 1.0, 0.4419], ["Ga", 0.1667, 0.1667, 0.4419], ["Ga", 0.3333, 0.5, 0.4419], ["Ga", 0.5, 0.8333, 0.4419], ["Ga", 0.5, 0.3333, 0.4419], ["Ga", 0.6667, 0.6667, 0.4419], ["Ga", 0.8333, 1.0, 0.4419], ["Ga", 0.6667, 0.1667, 0.4419], ["Ga", 0.8333, 0.5, 0.4419], ["Ga", 0.0, 0.8333, 0.4419], ["Ga", 1.0, 0.3333, 0.4419], ["N", 0.0, 0.5, 0.428], ["N", 0.1667, 0.8333, 0.428], ["N", 0.0, 0.0, 0.428], ["N", 0.1667, 0.3333, 0.428], ["N", 0.3333, 0.6667, 0.428], ["N", 0.3333, 0.1667, 0.428], ["N", 0.5, 0.5, 0.428], ["N", 0.6667, 0.8333, 0.428], ["N", 0.5, 0.0, 0.428], ["N", 0.6667, 0.3333, 0.428], ["N", 0.8333, 0.6667, 0.428], ["N", 0.8333, 0.1667, 0.428], ["Ga", 0.0, 0.5, 0.3853], ["Ga", 0.1667, 0.8333, 0.3853], ["Ga", 0.0, 0.0, 0.3853], ["Ga", 0.1667, 0.3333, 0.3853], ["Ga", 0.3333, 0.6667, 0.3853], ["Ga", 0.3333, 0.1667, 0.3853], ["Ga", 0.5, 0.5, 0.3853], ["Ga", 0.6667, 0.8333, 0.3853], ["Ga", 0.5, 0.0, 0.3853], ["Ga", 0.6667, 0.3333, 0.3853], ["Ga", 0.8333, 0.6667, 0.3853], ["Ga", 0.8333, 0.1667, 0.3853], ["N", 0.1667, 0.6667, 0.3713], ["N", 0.3333, 1.0, 0.3713], ["N", 0.1667, 0.1667, 0.3713], ["N", 0.3333, 0.5, 0.3713], ["N", 0.5, 0.8333, 0.3713], ["N", 0.5, 0.3333, 0.3713], ["N", 0.6667, 0.6667, 0.3713], ["N", 0.8333, 1.0, 0.3713], ["N", 0.6667, 0.1667, 0.3713], ["N", 0.8333, 0.5, 0.3713], ["N", 0.0, 0.8333, 0.3713], ["N", 1.0, 0.3333, 0.3713], ["H", 0.3333, 1.0, 0.3491], ["H", 0.1667, 0.1667, 0.3491], ["H", 0.3333, 0.5, 0.3491], ["H", 0.5, 0.8333, 0.3491], ["H", 0.6667, 0.6667, 0.3491], ["H", 0.6667, 0.1667, 0.3491], ["H", 0.8333, 0.5, 0.3491], ["H", 0.0, 0.8333, 0.3491], ["H", 1.0, 0.3333, 0.3491], ["Ga", 0.0067, 0.5018, 0.9987], ["Ga", 0.1698, 0.8305, 0.0], ["Ga", 0.0042, 0.9985, 0.0023], ["Ga", 0.1648, 0.3259, 0.9981], ["Ga", 0.3336, 0.6644, 0.0013], ["Ga", 0.3325, 0.1676, 0.0026], ["Ga", 0.4983, 0.4987, 0.001], ["Ga", 0.6677, 0.8328, 0.0], ["Ga", 0.5001, 0.9975, 0.9987], ["Ga", 0.6682, 0.3385, 0.9998], ["Ga", 0.8346, 0.6648, 0.0044], ["Ga", 0.8377, 0.1681, 0.997], ["N", 0.1699, 0.6665, 0.0147], ["N", 0.3346, 0.9989, 0.0137], ["N", 0.1657, 0.166, 0.0157], ["N", 0.3301, 0.4935, 0.0135], ["N", 0.5016, 0.8334, 0.0143], ["N", 0.5021, 0.3355, 0.0148], ["N", 0.6659, 0.6657, 0.0148], ["N", 0.835, 0.0002, 0.0128], ["N", 0.6696, 0.1689, 0.0117], ["N", 0.8377, 0.4982, 0.0145], ["N", 0.0031, 0.8309, 0.0154], ["N", 0.002, 0.3317, 0.0128], ["Ga", 0.1666, 0.6665, 0.0567], ["Ga", 0.3336, 0.9993, 0.0564], ["Ga", 0.1665, 0.1675, 0.0573], ["Ga", 0.3321, 0.4982, 0.0563], ["Ga", 0.5001, 0.8338, 0.0565], ["Ga", 0.5008, 0.3341, 0.057], ["Ga", 0.666, 0.6669, 0.0572], ["Ga", 0.8333, 0.0006, 0.056], ["Ga", 0.6674, 0.167, 0.0554], ["Ga", 0.8343, 0.4988, 0.0568], ["Ga", 0.0013, 0.8335, 0.0574], ["Ga", 0.0003, 0.3329, 0.0556], ["N", 0.0, 0.5, 0.0706], ["N", 0.1667, 0.8333, 0.0706], ["N", 0.0, 0.0, 0.0706], ["N", 0.1667, 0.3333, 0.0706], ["N", 0.3333, 0.6667, 0.0706], ["N", 0.3333, 0.1667, 0.0706], ["N", 0.5, 0.5, 0.0706], ["N", 0.6667, 0.8333, 0.0706], ["N", 0.5, 0.0, 0.0706], ["N", 0.6667, 0.3333, 0.0706], ["N", 0.8333, 0.6667, 0.0706], ["N", 0.8333, 0.1667, 0.0706], ["Ga", 0.0, 0.5, 0.1133], ["Ga", 0.1667, 0.8333, 0.1133], ["Ga", 0.0, 0.0, 0.1133], ["Ga", 0.1667, 0.3333, 0.1133], ["Ga", 0.3333, 0.6667, 0.1133], ["Ga", 0.3333, 0.1667, 0.1133], ["Ga", 0.5, 0.5, 0.1133], ["Ga", 0.6667, 0.8333, 0.1133], ["Ga", 0.5, 0.0, 0.1133], ["Ga", 0.6667, 0.3333, 0.1133], ["Ga", 0.8333, 0.6667, 0.1133], ["Ga", 0.8333, 0.1667, 0.1133], ["N", 0.1667, 0.6667, 0.1272], ["N", 0.3333, 1.0, 0.1272], ["N", 0.1667, 0.1667, 0.1272], ["N", 0.3333, 0.5, 0.1272], ["N", 0.5, 0.8333, 0.1272], ["N", 0.5, 0.3333, 0.1272], ["N", 0.6667, 0.6667, 0.1272], ["N", 0.8333, 1.0, 0.1272], ["N", 0.6667, 0.1667, 0.1272], ["N", 0.8333, 0.5, 0.1272], ["N", 0.0, 0.8333, 0.1272], ["N", 1.0, 0.3333, 0.1272], ["Ga", 0.1667, 0.6667, 0.1699], ["Ga", 0.3333, 1.0, 0.1699], ["Ga", 0.1667, 0.1667, 0.1699], ["Ga", 0.3333, 0.5, 0.1699], ["Ga", 0.5, 0.8333, 0.1699], ["Ga", 0.5, 0.3333, 0.1699], ["Ga", 0.6667, 0.6667, 0.1699], ["Ga", 0.8333, 1.0, 0.1699], ["Ga", 0.6667, 0.1667, 0.1699], ["Ga", 0.8333, 0.5, 0.1699], ["Ga", 0.0, 0.8333, 0.1699], ["Ga", 1.0, 0.3333, 0.1699], ["N", 0.0, 0.5, 0.1839], ["N", 0.1667, 0.8333, 0.1839], ["N", 0.0, 0.0, 0.1839], ["N", 0.1667, 0.3333, 0.1839], ["N", 0.3333, 0.6667, 0.1839], ["N", 0.3333, 0.1667, 0.1839], ["N", 0.5, 0.5, 0.1839], ["N", 0.6667, 0.8333, 0.1839], ["N", 0.5, 0.0, 0.1839], ["N", 0.6667, 0.3333, 0.1839], ["N", 0.8333, 0.6667, 0.1839], ["N", 0.8333, 0.1667, 0.1839], ["Ga", 0.0, 0.5, 0.2265], ["Ga", 0.1667, 0.8333, 0.2265], ["Ga", 0.0, 0.0, 0.2265], ["Ga", 0.1667, 0.3333, 0.2265], ["Ga", 0.3333, 0.6667, 0.2265], ["Ga", 0.3333, 0.1667, 0.2265], ["Ga", 0.5, 0.5, 0.2265], ["Ga", 0.6667, 0.8333, 0.2265], ["Ga", 0.5, 0.0, 0.2265], ["Ga", 0.6667, 0.3333, 0.2265], ["Ga", 0.8333, 0.6667, 0.2265], ["Ga", 0.8333, 0.1667, 0.2265], ["N", 0.1667, 0.6667, 0.2405], ["N", 0.3333, 1.0, 0.2405], ["N", 0.1667, 0.1667, 0.2405], ["N", 0.3333, 0.5, 0.2405], ["N", 0.5, 0.8333, 0.2405], ["N", 0.5, 0.3333, 0.2405], ["N", 0.6667, 0.6667, 0.2405], ["N", 0.8333, 1.0, 0.2405], ["N", 0.6667, 0.1667, 0.2405], ["N", 0.8333, 0.5, 0.2405], ["N", 0.0, 0.8333, 0.2405], ["N", 1.0, 0.3333, 0.2405], ["H", 0.3333, 1.0, 0.2627], ["H", 0.1667, 0.1667, 0.2627], ["H", 0.3333, 0.5, 0.2627], ["H", 0.5, 0.8333, 0.2627], ["H", 0.6667, 0.6667, 0.2627], ["H", 0.6667, 0.1667, 0.2627], ["H", 0.8333, 0.5, 0.2627], ["H", 0.0, 0.8333, 0.2627], ["H", 1.0, 0.3333, 0.2627], ["O", 0.2147, 0.421, 0.8099], ["Al", 0.9944, 0.3581, 0.872], ["Sm", 0.3414, 0.0205, 0.6852], ["O", 0.6477, 0.8214, 0.9598], ["O", 0.9006, 0.0518, 0.6973], ["O", 0.0387, 0.9809, 0.9633], ["O", 0.8805, 0.6607, 0.8598], ["O", 0.0131, 0.6092, 0.9013], ["O", 0.2895, 0.904, 0.7635], ["O", 0.1285, 0.2686, 0.7489], ["O", 0.0254, 0.5082, 0.9596], ["O", 0.668, 0.3476, 0.6505], ["Al", 0.9769, 0.4842, 0.6932], ["O", 0.6819, 0.1065, 0.7029], ["Sm", 0.9308, 0.8528, 0.685], ["O", 0.5222, 0.537, 0.9593], ["O", 0.7639, 0.2496, 0.7961], ["Al", 0.4175, 0.083, 0.7677], ["O", 0.504, 0.0152, 0.8922], ["Al", 0.8654, 0.4968, 0.8455], ["Al", 0.3488, 0.1722, 0.8286], ["O", 0.5613, 0.8593, 0.7345], ["O", 0.8259, 0.3515, 0.8727], ["Al", 0.6314, 0.2393, 0.8198], ["O", 0.0449, 0.7226, 0.7585], ["Sm", 0.208, 0.6824, 0.9261], ["O", 0.3441, 0.6555, 0.9616], ["Al", 0.3834, 0.4631, 0.797], ["Al", 0.2104, 0.7116, 0.6637], ["Al", 0.996, 0.8145, 0.9499], ["O", 0.5842, 0.1318, 0.7532], ["Al", 0.8744, 0.4189, 0.782], ["Al", 0.2562, 0.0172, 0.8786], ["O", 0.7095, 0.553, 0.9106], ["O", 0.6805, 0.2202, 0.9184], ["Al", 0.7476, 0.6754, 0.8815], ["Sm", 0.904, 0.7677, 0.7998], ["O", 0.0419, 0.4718, 0.7713], ["O", 0.7221, 0.7891, 0.707], ["O", 0.0327, 0.4927, 0.8451], ["O", 0.3332, 0.3212, 0.7028], ["Al", 0.9499, 0.1314, 0.6636], ["O", 0.5306, 0.2352, 0.7009], ["O", 0.3152, 0.6499, 0.6493], ["O", 0.1882, 0.1414, 0.8178], ["O", 0.9835, 0.0032, 0.6484], ["O", 0.7927, 0.855, 0.8812], ["O", 0.7788, 0.6595, 0.7593], ["Al", 0.5789, 0.7973, 0.8127], ["O", 0.2232, 0.8448, 0.8907], ["O", 0.2972, 0.7871, 0.6966], ["O", 0.4907, 0.6442, 0.7939], ["Al", 0.1082, 0.2403, 0.8209], ["O", 0.436, 0.3774, 0.8204], ["O", 0.792, 0.4129, 0.7473], ["Al", 0.6968, 0.0864, 0.7733], ["Al", 0.1418, 0.4444, 0.7468], ["O", 0.2533, 0.0883, 0.9133], ["O", 0.2406, 0.7015, 0.8077], ["Al", 0.675, 0.5408, 0.9473], ["O", 0.8337, 0.6529, 0.6525], ["O", 0.75, 0.8211, 0.8176], ["O", 0.8202, 0.1694, 0.6496], ["Al", 0.731, 0.9771, 0.7155], ["O", 0.2956, 0.5744, 0.8618], ["Al", 0.5244, 0.4099, 0.8531], ["O", 0.9556, 0.14, 0.8], ["Al", 0.5954, 0.6597, 0.6789], ["O", 0.4974, 0.9984, 0.9586], ["O", 0.6282, 0.5141, 0.6935], ["O", 0.3278, 0.1875, 0.9637], ["O", 0.2784, 0.6343, 0.7477], ["O", 0.144, 0.2753, 0.9583], ["O", 0.6599, 0.382, 0.9602], ["Al", 0.2946, 0.2772, 0.7396], ["O", 0.6578, 0.7906, 0.6523], ["O", 0.0287, 0.369, 0.9096], ["Sm", 0.6594, 0.9882, 0.927], ["Al", 0.6843, 0.177, 0.8817], ["Al", 0.1468, 0.9305, 0.7478], ["Al", 0.6737, 0.2508, 0.7227], ["Al", 0.8793, 0.6017, 0.7411], ["O", 0.6691, 0.3917, 0.8403], ["O", 0.472, 0.4874, 0.6537], ["O", 0.5706, 0.5836, 0.866], ["O", 0.4009, 0.427, 0.7601], ["O", 0.8359, 0.6722, 0.9633], ["O", 0.1016, 0.2827, 0.6499], ["Sm", 0.8569, 0.4319, 0.9261], ["Al", 0.6831, 0.1871, 0.6681], ["O", 0.044, 0.5467, 0.6575], ["O", 0.9618, 0.816, 0.9134], ["O", 0.8007, 0.3572, 0.6913], ["O", 0.1311, 0.9311, 0.7098], ["O", 0.8155, 0.0672, 0.7505], ["Sm", 0.8041, 0.0318, 0.8409], ["Al", 0.0389, 0.7628, 0.8839], ["O", 0.0947, 0.4465, 0.7097], ["O", 0.7845, 0.0946, 0.8868], ["O", 0.5237, 0.0485, 0.6523], ["O", 0.4698, 0.1685, 0.8017], ["Al", 0.1709, 0.1315, 0.9423], ["Al", 0.466, 0.6703, 0.8727], ["Al", 0.9829, 0.103, 0.7643], ["O", 0.6223, 0.9608, 0.7995], ["O", 0.1445, 0.8042, 0.9597], ["Al", 0.46, 0.9566, 0.8556], ["O", 0.0239, 0.1061, 0.9166], ["O", 0.3344, 0.0035, 0.8447], ["O", 0.0195, 0.234, 0.8533], ["Al", 0.4956, 0.6741, 0.9462], ["O", 0.3031, 0.1273, 0.7494], ["O", 0.4094, 0.238, 0.8662], ["Al", 0.7643, 0.5018, 0.6751], ["Al", 0.4751, 0.3416, 0.679], ["Sm", 0.2625, 0.4516, 0.6768], ["O", 0.3593, 0.1945, 0.6541], ["Sm", 0.5819, 0.6513, 0.746], ["Al", 0.2013, 0.5606, 0.8298], ["O", 0.0172, 0.9608, 0.7648], ["O", 0.5216, 0.8259, 0.8491], ["O", 0.19, 0.8478, 0.6503], ["O", 0.8785, 0.5427, 0.8066], ["O", 0.9197, 0.609, 0.7033], ["Al", 0.0031, 0.2381, 0.9341], ["Al", 0.1993, 0.7114, 0.7719], ["Al", 0.9661, 0.9595, 0.8941], ["Sm", 0.4656, 0.1516, 0.9328], ["O", 0.0748, 0.943, 0.8678], ["Al", 0.3972, 0.7456, 0.7195], ["O", 0.4471, 0.629, 0.7025], ["O", 0.624, 0.115, 0.8448], ["O", 0.8488, 0.165, 0.9562], ["O", 0.484, 0.7187, 0.91]]}, "definitions": "The barrier for holes is the channel's valence edge less the insulator's, and that for electrons is the insulator's conduction edge less the channel's. By our own rule, the glass's valence edge passes over one filled level for every 20 anions, which in oxides usually puts it 0.2 to 0.7 eV under the highest, and with nitrogen can put it further. Its conduction edge passes over up to as many empty levels that are spread over fewer than ten atoms.", "run_times": ["r²SCAN and HSE06 on the channel's crystal in our DFT code (4 atoms): 11 s on 16 vCPUs (Intel Xeon).", "melt, quench and vibrations of the glass with PET-MAD, 6 runs (115 atoms): 1,378 to 2,561 s each on 4 vCPUs (AMD EPYC).", "r²SCAN relaxation of the glass in our DFT code, 6 runs (115 atoms): 91 to 213 s each on 16 vCPUs (AMD EPYC, Intel Xeon).", "levels of the glass in our DFT code, once with HSE06 and twice with dielectric-dependent PBE0, 6 runs (115 atoms): 148 to 347 s each on 16 vCPUs (AMD EPYC, Intel Xeon).", "melt and quench of the insulator on the channel with PET-MAD, 10 runs (302 atoms): 1,147 to 1,619 s each on 16 vCPUs (AMD EPYC, Intel Xeon).", "r²SCAN relaxation of the stack in our DFT code, 10 runs (392 atoms): 365 to 788 s each on 16 vCPUs (AMD EPYC, Intel Xeon)."]}